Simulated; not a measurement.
{"formula": "Mg3CdS4", "space_group": "P-43m", "property": "orbital make-up of the electronic states", "method": {"name": "r²SCAN, with Löwdin's projections of the states", "program": "our DFT code", "known_error": "In our tests on 61 crystals, our DFT code and VASP agreed within 0.05 eV on a centre and 1 point on a share nine times in ten, but another choice of orbitals often changes a share by 10 to 60% of itself, and typically moves a centre by 0.1 eV, or by 0.3 for an early metal's d and 0.7 for a metal's p."}, "notes": ["Our DFT code projects the states on free atoms' orbitals, made orthogonal by Löwdin's method, and our own script averages over energy, so counts and shares are approximate.", "A shell's centre is the mean energy of the middle 80% of its filled states, over all its element's atoms, and its marks are the means around their 10% and 90% points. Its count includes its share of the bonds, so a formally empty shell has one too.", "In our tests against measurement (in arXiv:1505.05245 and arXiv:2007.11150), r²SCAN put the d states of Zn and Cd 1.6 to 3.2 eV too high.", "Energies are from the valence-band top, and states are counted down to −17 eV. A shell may have gaps between its marks, so its centre is a mean and needn't be a level. Weight in a distant band can pull a mark far out, and the centre too.", "The shares of the highest filled and the lowest empty state are means over any states that are degenerate with them. Those within 0.3 eV can differ, since a flatter band nearby can outweigh that state.", "The remaining notes are on the crystal's structure and ground state.", "The gap in r²SCAN is typically 20 to 30% too narrow, by our tests."], "caution": "Some of these results are doubtful; see the notes after them.", "structure": {"cell": {"a": 5.714}, "sites": [["Mg", "3c", 0, 0.5, 0.5], ["Cd", "1a", 0, 0, 0], ["S", "4e", 0.2567, 0.2567, 0.2567]], "relaxed_in": "r²SCAN", "starting_structure": "a calculated one, made by putting other elements into a structure from the Materials Project or the Crystallography Open Database and relaxing it with the learned potential PET-OMat"}, "values": {"filled_shells": {"Cd 4d": {"electrons_per_atom": 10.0, "centre_eV": -6.95, "lower_mark_eV": -7.0, "upper_mark_eV": -6.7}, "S 3p": {"electrons_per_atom": 5.4, "centre_eV": -1.43, "lower_mark_eV": -3.0, "upper_mark_eV": -0.3}}, "shares_within_0.3_eV_of_the_valence_band_top_percent": {"S 3p": 95, "Cd 4d": 3, "the rest": 3}, "shares_within_0.3_eV_of_the_conduction_band_bottom_percent": {"S 3p": 9, "the rest": 91}, "shares_of_the_highest_filled_state_percent": {"S 3p": 95, "Cd 4d": 3, "the rest": 2}, "shares_of_the_lowest_empty_state_percent": {"S 3p": 5, "the rest": 95}}, "ground_state": {"method": "r²SCAN", "program": "our DFT code", "energy_above_hull_meV_per_atom": 24, "magnetic_order": "none"}, "notes_on_the_results": {"notes": ["The rest of the states lies in shells that aren't named, such as most elements' outer s, or in no orbital, as between the atoms. At the conduction-band bottom it is so large that the named shells are a poor description. Most metals' empty p shells aren't projected on, so their neighbours' counts and shares take in part of that weight."]}, "run_times": {"this_property": ["Our DFT code, r²SCAN single point with density of states (8 atoms, 5×5×5 k-mesh, 10×10×10 k-mesh for the density of states): 13 s on 4 vCPUs (AMD EPYC)."]}}